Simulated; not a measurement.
{"formula": "SrFe3(PO4)3", "space_group": "Imma", "property": "band gap and magnetic moments under pressure", "method": {"name": "r²SCAN+U (U = 2.5 eV on Fe), from cells of slightly less and more volume with the shape and atoms relaxed, at 0 K", "program": "dft", "known_error": "In our tests of r²SCAN on nine mostly stiff crystals without moments, the gap's dE/d ln V was on average 1.0 eV from the measured one and its dE/dP 7 meV per GPa, though a soft crystal's error per GPa can be many times that, and those tests say nothing of a magnet's slopes."}, "notes": ["The remaining notes are on the crystal's structure and ground state.", "In our tests on oxides, the gap in r²SCAN with a U missed measured ones by 0.5 eV on average, and was about as often too wide as too narrow.", "r²SCAN+U can choose the wrong magnetic order, or give one to a crystal that really has none."], "caution": "Some of these results are doubtful; see the notes after them.", "structure": {"cell": {"a": 10.484, "b": 13.47, "c": 6.542}, "sites": [["Sr", "4e", 0, 0.25, 0.4002], ["Fe", "4a", 0, 0, 0], ["Fe", "8g", 0.25, 0.6321, 0.25], ["P", "4e", 0, 0.25, 0.9052], ["P", "8g", 0.25, 0.0733, 0.25], ["O", "8h", 0, 0.1574, 0.0417], ["O", "8i", 0.1164, 0.25, 0.76], ["O", "16j", 0.1386, 0.0012, 0.796], ["O", "16j", 0.2103, 0.1363, 0.4329]], "relaxed_in": "r²SCAN+U (U = 2.5 eV on Fe)", "starting_structure": "a measured one from the Crystallography Open Database"}, "values": {"gap_slope_with_pressure_meV_per_GPa": -0.7, "gap_slope_with_log_volume_eV": 0.08, "least_direct_gap_slope_with_log_volume_eV": 0.06, "log_moment_slope_with_log_volume": 0.06, "hydrostatic_bulk_modulus_GPa": 116}, "ground_state": {"method": "r²SCAN+U", "program": "dft", "energy_above_hull_meV_per_atom": 0, "band_gap_eV": 0.9, "magnetic_order": "antiferromagnetic"}, "notes_on_the_results": {"notes": ["With 2% less and more volume (steps of 0.02 in ln V), and the shape and atoms relaxed, in the same magnetic order, the pressure changes by +2.43 and −2.22 GPa, which is a bulk modulus of 116 GPa. Each 1% of volume changes a by 0.29%, b by 0.38% and c by 0.34%.", "The r²SCAN+U gap changes by −2 meV when squeezed and by +1 meV when stretched, so dE/d ln V is 0.08 eV and dE/dP is −0.7 meV per GPa.", "The least direct gap changes by −2 meV when squeezed and by +1 meV when stretched, so its dE/d ln V is 0.06 eV and its dE/dP is −0.5 meV per GPa.", "The integral of the spin density's size, which is 0.66 μB per atom, changes by −0.12% when squeezed and by +0.11% when stretched, so d ln m/d ln V is 0.06.", "A slope of under 1 eV in the volume is within the method's error, so even its sign is unsure."]}, "run_times": {"this_property": ["r²SCAN+U relaxation in a fixed cell, 6 runs (76 atoms, 54 k-points, spin-polarised): from 1.9 min (3 steps) to 3.8 min (6 steps) on 16 vCPUs (AMD EPYC), summing to 17 min.", "r²SCAN+U single point with band energies, 3 runs (76 atoms, 54 k-points, bands at 21 k-points, spin-polarised): 97 s to 1.9 min each on 16 vCPUs (AMD EPYC), summing to 5.5 min.", "Together these used 6.0 vCPU-hours."]}}